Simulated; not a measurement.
{"property": "the formation energy and dipole of a step, from a vicinal face", "crystal": "fcc Cu", "terrace": "(111)", "step": "the A step (close-packed, with a square microfacet)", "vicinal_face": "(112)", "PBEsol_sizes_ang": {"terraces' width": 5.83, "step's period": 2.52, "step's height": 2.06}, "series": ["The A step (close-packed, with a square microfacet) on Cu(111), by the terraces' width", "The A step (close-packed, with a square microfacet) between (111) terraces, on the (112) faces of fcc crystals, by the crystal"], "method": "Plane-wave PAW DFT in VASP 6.6.1, in r²SCAN+rVV10, PBEsol, RPBE and LDA, with the dataset Cu (made for PBE), a cutoff of 400 eV and 0.3 eV of first-order Methfessel–Paxton smearing, from which the energies are extrapolated to none. In rVV10, b is 11.95. PBEsol relaxed the atoms, keeping their symmetry, until no force passed 0.006 eV/Å, with rough real-space projectors and 48 k-points in the whole zone. Each method's energy is a single point on that structure, stretched to the method's own bulk lattice, on 252 k-points in PBEsol and as dense a mesh in the others. Each slab's energy includes a small correction for the truncation of its Ewald sum. The runs have no spin. There is no spin–orbit, zero-point or thermal term. No reconstruction was tried, though some real faces and edges have one.", "definitions": "A vicinal face is a regular staircase of terraces and steps, each one layer high. The step's energy is the face's energy less that of its terraces, for each period or length of step, so it includes the steps' interaction at this spacing. The terraces' part is read from a straight line through the energies of relaxed flat slabs of 4 to 13 layers, whose single points have 1936 k-points, at as many Cu atoms for the area projected on the terrace. That fit, and the mean that gives the terrace's work function, weight the thicker slabs more. The dipole is the fall in the work function from the flat terrace's, times the face's area for each period of step and the vacuum's permittivity, and is positive with its positive end outward. Each slab was cut from the bulk crystal with a centre of inversion, so that its two faces are alike, and no atom is held. Lengths are in Å, and atoms are listed from the outermost in. Neighbours are those within 3.03 Å as cut. An atom's move and the mean change in its distances to them are from the slab as cut. Its d centre is the mean energy of its filled d states, relative to the Fermi level.", "known_errors": "This method missed our check against 13 measured step energies, some of which are free energies at high temperature. r²SCAN+rVV10's median error was 17% (PBEsol 11%, LDA 14%, RPBE 41%), within our mark of 20%, but only 61% of clearly different pairs came in the right order, where we asked for 80%. Its eight values on Cu, Ag, Pt and Pb were all within 20%, and two on TiN(100) within 31%. On Nb(110) it was five times the measured value, whose surface probably held oxygen. Its dipoles were 28% under the measured one on Cu(111), and 76% under on Pt(111). In PBEsol tests, steps' energies on Cu(111), Cu(100), Ru(0001), Mo(110) and Ir(111) stayed within ±1.5% in slabs 16 to 24 Å thick. Al's were up to 17% higher at 18 Å than at 24 Å with a denser k-mesh and wider smearing, and their dipoles were up to 3.5 times as large, or of the other sign. From 24 to 36 Å, four of Al's then stayed within ±3%, though their dipoles still moved by 10 to 28%. One on Ir(110) varied by ±9% from 18 to 30 Å, one on Pb(100) by ±10% from 18 to 24 Å, and one on Pb(111) by ±13% from 18 to 36 Å. On wide terraces of Cu and Ag, a k-mesh 1.7 times as dense each way moved them by 1 to 3%. Relaxing in each method moved those on Cu, Ru, Mo and TiN(100) by at most 0.5%. None of 13 steps found a lower structure when shaken in a cell twice as long.", "step_energy_meV_per_period": {"r²SCAN+rVV10": 326, "PBEsol": 313, "RPBE": 237, "LDA": 334}, "step_energy_meV_per_ang": {"r²SCAN+rVV10": 129.0, "PBEsol": 124.0, "RPBE": 91.2, "LDA": 133.8}, "agreement": "The methods agree on its sign, and their range is 32% of their mean.", "changes_in_PBEsol's_energy_per_period_in_numerical_checks": {"a slab about 13 Å thick in place of 18": "-1 meV (0%)", "a k-mesh about 1.25 times as coarse each way": "-1 meV (0%)", "the two flat slabs of the nearest thicknesses in place of the line through all": "+0 meV (0%)"}, "vicinal_face's_surface_energy_J_per_m2": {"r²SCAN+rVV10": 2.052, "PBEsol": 1.842, "RPBE": 1.262, "LDA": 2.023}, "vicinal_face's_work_function_eV": {"r²SCAN+rVV10": 4.62, "PBEsol": 4.64, "RPBE": 4.33, "LDA": 4.9}, "step_dipole_debye_per_period": {"r²SCAN+rVV10": 0.125, "PBEsol": 0.118, "RPBE": 0.105, "LDA": 0.114}, "change_in_PBEsol's_dipole_on_the_thinner_slab": "-0.004 debye (4%)", "in_PBEsol": {"missing_neighbours_per_period_beyond_the_terraces'": 2.0, "estimate_from_the_terrace's_energy_and_square_roots_of_neighbour_counts_meV_per_period": 415, "fall_in_the_step's_energy_by_relaxation_meV_per_period": 40, "slab": {"face": "(112)", "atoms": {"Cu": 23}, "thickness_in_the_terrace's_layers": 8.6, "cell_ang": [[2.524, 0.0, 0.0], [0.0, 6.183, 0.0], [0.0, 0.0, 28.0]], "upper_face's_atoms_that_lack_neighbours": ["Cu at 1.26 4.09 21.88; 7 neighbours; moved by +0.00 -0.03 -0.13; bonds -1.9%; d centre -2.41 eV", "Cu at 0.00 2.07 21.25; 9 neighbours; moved by +0.00 +0.01 -0.03; bonds -0.9%; d centre -2.58 eV", "Cu at 1.26 0.03 20.60; 10 neighbours; moved by +0.00 +0.03 +0.04; bonds -0.1%; d centre -2.67 eV"]}}, "terrace's_surface_energy_J_per_m2": {"r²SCAN+rVV10": 1.822, "PBEsol": 1.613, "RPBE": 1.095, "LDA": 1.774}, "terrace's_work_function_eV": {"r²SCAN+rVV10": 4.92, "PBEsol": 4.92, "RPBE": 4.56, "LDA": 5.18}, "bulk_lattices_ang": {"r²SCAN+rVV10": {"a": 3.571}, "PBEsol": {"a": 3.57}, "RPBE": {"a": 3.677}, "LDA": {"a": 3.528}}, "run_times": ["r²SCAN+rVV10 fit of a bulk lattice, in VASP (1 atoms): 269 s on 16 vCPUs (AMD EPYC).", "PBEsol fit of a bulk lattice, in VASP (1 atoms): 50 s on 16 vCPUs (AMD EPYC).", "RPBE fit of a bulk lattice, in VASP (1 atoms): 55 s on 16 vCPUs (AMD EPYC).", "LDA fit of a bulk lattice, in VASP (1 atoms): 34 s on 16 vCPUs (AMD EPYC).", "PBEsol relaxation of a slab, in VASP, 12 runs (4 to 23 atoms): 33 to 547 s each on 16 vCPUs (AMD EPYC, Intel Xeon).", "r²SCAN+rVV10 single point of a slab, in VASP, 11 runs (4 to 23 atoms): 182 to 1,831 s each on 16 vCPUs (AMD EPYC, Intel Xeon).", "PBEsol single point of a slab, in VASP, 13 runs (4 to 23 atoms): 43 to 1,037 s each on 16 vCPUs (AMD EPYC, Intel Xeon).", "RPBE single point of a slab, in VASP, 11 runs (4 to 23 atoms): 32 to 816 s each on 16 vCPUs (AMD EPYC, Intel Xeon).", "LDA single point of a slab, in VASP, 11 runs (4 to 23 atoms): 43 to 708 s each on 16 vCPUs (AMD EPYC, Intel Xeon)."]}